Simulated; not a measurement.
{"formula": "MoP", "space_group": "P-6m2", "property": "dilute substitutional solute", "of": {"solute": "Sn"}, "method": {"name": "r²SCAN supercell, relaxed in a fixed cell and corrected for its strain", "program": "dft", "known_error": "In pure non-magnetic metals, plain r²SCAN missed 22 measured heats of solution by 0.13 eV on average and up to 0.5, 32 changes of volume by 0.6 Å³ and up to 3.8, with transition metals' the worst, and 18 bindings with a vacancy by 0.07 eV and up to 0.2, and all three heats at saturation were 0.3 to 0.7 eV too high; no compound was checked."}, "notes": ["One atom of Sn took the place of one of P or Mo in a supercell of 54 atoms that repeats every 9.5 Å, and the atoms were relaxed in the fixed cell. Each of two unlike sites was calculated."], "caution": "Some of these results are doubtful; see the notes after them.", "structure": {"cell": {"a": 3.235, "c": 3.182}, "sites": [["Mo", "1a", 0, 0, 0], ["P", "1d", "1/3", "2/3", 0.5]], "relaxed_in": "r²SCAN", "starting_structure": "a measured one from the Crystallography Open Database"}, "values": {"replaces": "P", "heat_of_solution_from_its_element_eV": 1.84, "chemical_potential_of_the_replaced_atom_for_that_heat_from_its_element_eV": -1.42, "heat_of_solution_at_saturation_eV": 1.84, "change_of_volume_Å3_per_solute_atom": 10.2, "strongest_binding_with_a_neighbouring_vacancy_eV": 1.2, "that_vacancy_is_of": "Mo"}, "ground_state": {"method": "r²SCAN", "program": "dft", "energy_above_hull_meV_per_atom": 0, "magnetic_order": "none"}, "notes_on_the_results": {"notes": ["Its heat of solution on P is 1.84 eV, counted from grey Sn (space group Fd-3m). That is for the growth of the host that favours the solute most, with a chemical potential, counted from the element at 0 K, of −1.42 eV for P, in equilibrium with elemental Mo. The heat would be 4.02 eV on Mo, in the growth that favours each. So those differences needn't be site preferences. The Sn prefers the site of P to that of Mo by 3.34 eV where the host is grown poorest in P, and the site of P to that of Mo by 1.02 eV where it is poorest in Mo. None of the compounds of Sn that were calculated would form first in that growth, so the heat at saturation is the same. The higher the heat at saturation, the less dissolves. r²SCAN puts grey tin about 0.1 eV too low beside the metal, which raises a heat that is counted from it.", "With the Sn on P, relaxing moves the nearest atoms: 6 Mo by 0.14 Å outwards. The Sn stays on the site, and as nearest neighbours has 6 Mo at 2.60 Å. By the cell's stress and the host's bulk modulus, each atom of Sn would swell the crystal by 10.2 Å³, or 71% of a mean atom's volume. For the fixed cell's strain, 0.06 eV has been taken off its energy there. For a large misfit, larger cells changed the heats by up to 0.2 eV in our three tests, and may change them by more. This state has no moments, and no run started with one on the solute.", "On Mo the Sn would change the volume by +11.2 Å³, and has 6 P at 2.60 Å.", "Its binding energy with a vacancy of Mo at 2.45 Å is 1.20 eV, so they attract. There the Sn, which is on P, moves 0.48 Å towards the empty site, which is 19% of the way. With other neighbours it is −0.06 eV for P at 3.23 Å and −0.44 eV for P at 3.18 Å. Each is counted from the solute and the vacancy in cells of their own, with every cell corrected for its strain. A lone vacancy takes 1.75 eV on P and 2.44 eV on Mo, in the growth for which the heat of solution is given. The vacancies' order may differ at other chemical potentials. No other form of a vacancy was sought, such as one in which another element's atom has moved in or two neighbours have bonded, and that can be much cheaper. A vacancy of Mo is rare on its own, as it takes over 0.3 eV more than the cheapest. But at its best place beside the Sn it's cheaper than any lone vacancy, and no other there is over 0.3 eV cheaper still, so its binding counts.", "No site between the atoms was calculated. Each cell without a vacancy was relaxed again after the Sn had been pushed 0.3 Å off its place, so that no symmetry could hold it. That gained no more than 0.02 eV. The cells with a vacancy kept their starting symmetry. A lower form may still have been missed. Zero-point motion and the entropy of vibrations are left out."]}, "run_times": {"this_property": ["Choice of a supercell: 3 s on 16 vCPUs (AMD EPYC).", "r²SCAN single point, 3 runs (2 atoms, 18×18×18 k-mesh): 6 to 9 s each on 4 vCPUs (AMD EPYC), summing to 21 s.", "r²SCAN single point, 14 runs: from 32 s (54 atoms, 3×3×3 k-mesh, spin-polarised) to 3.4 min (53 atoms, 6×6×6 k-mesh) on 16 vCPUs, summing to 19 min.", "r²SCAN relaxation in a fixed cell, 16 runs (3×3×3 k-mesh): from 23 s (54 atoms, 4 steps) to 2.4 min (54 atoms, 6 steps) on 16 vCPUs, summing to 14 min.", "Together these used 8.8 vCPU-hours.", "Its runs, timed or not, include those on the perfect crystal, but not any shared ones behind its elements' energies and its competing phases."]}}